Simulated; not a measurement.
{"formula": "Ca3Mg3In2Ga", "space_group": "P-62m", "property": "electric field gradients and quadrupole couplings", "method": {"name": "r²SCAN", "program": "dft", "known_error": "In our tests on 74 crystals, 83 quadrupole couplings of various elements lay typically 10% from the measured ones, and within 25% four times in five, though small ones can be far off."}, "notes": ["Spin–orbit coupling is left out, which can move the gradients at and beside In. In our tests it moved some heavy elements' by next to nothing, and Bi's in Bi₂Se₃ by over half."], "caution": "Some of these results are doubtful; see the notes after them.", "values": {"sites": null}, "structure": {"cell": {"a": 7.953, "c": 4.324}, "sites": [["Ca", "3f", 0.4052, 0, 0], ["Mg", "3g", 0.7637, 0, 0.5], ["In", "2d", "1/3", "2/3", 0.5], ["Ga", "1a", 0, 0, 0]], "relaxed_in": "r²SCAN", "starting_structure": "a calculated one from the Open Quantum Materials Database"}, "ground_state": {"method": "r²SCAN", "program": "dft", "energy_above_hull_meV_per_atom": 0, "magnetic_order": "none"}, "notes_on_the_results": {"notes": ["The gradients are for atoms at rest. Vzz is the tensor's principal value of largest size, in 10²¹ V/m², and η its asymmetry. C_Q is the size of eQVzz/h, for ⁶⁹Ga, which has spin 3/2 and Q = +171 mb (Stone, IAEA, INDC(NDS)-0833, 2021). None is given as a value, since a gradient at Ga didn't settle.", "The gradient at Ga didn't settle, since its Vzz of about +2.15 changes by 0.97 on a coarser mesh of k-points.", "Vzz at other sites: Ca −0.88 (with η = 0.99, so of unsure sign), Mg +0.43, In +7.20.", "At another element's site that isn't called unsure, a coarser mesh of k-points may change the gradient by up to a quarter, or by 0.04 × 10²¹ V/m² where it is small."]}, "run_times": {"this_property": ["r²SCAN single point with electric field gradients (9 atoms, 2,299 k-points): 20 s on 16 vCPUs (AMD EPYC).", "r²SCAN single point with electric field gradients (9 atoms, 960 k-points): 39 s on 4 vCPUs (AMD EPYC).", "Together these used 7.9 vCPU-minutes."]}}